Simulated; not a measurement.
{"film": "amorphous TiO₂", "guest": "Cs", "method": "Plane-wave PAW DFT in our DFT code, at Γ, in fixed periodic cells with one added atom of the guest. Many starts were proposed by a learned potential, and r²SCAN found every structure here, with a cutoff of 330 eV, coarse grids and a held total spin. Energies are single points at those structures, with a free spin and the program's search for lower electronic states, in r²SCAN, r²SCAN+rVV10 and PBEsol at 570 eV, and in HSE06 and DD-PBE0 at 510 eV. (The cutoffs are smooth, and the program's warnings quote their upper ends, 10% higher.) Another method may prefer another site, spin or path than r²SCAN's. DD-PBE0 is PBE0 with 1/ε∞ of exact exchange, here 0.18. A full shell with a wide gap was tested for a magnetic state only in r²SCAN. There is no spin–orbit coupling, and no thermal or zero-point term. A cell's highest filled and lowest empty Kohn–Sham levels are given where they lie at the guest, shifted for its images, which can put them outside the gap.", "cells": "The film is modelled by 6 periodic cells, with no surface, which were chosen from 8 for a low energy and a wide gap. First the learned potential PET-MAD-S 1.6 quenched them from the melt at a median rate of about 50 K/ps, with springs to keep hot anions from pairing. r²SCAN, in an earlier build of our DFT code, then aged each by keeping whichever of over 100 local disturbances lowered it, and r²SCAN+rVV10 relaxed it to zero stress. This record uses 3 of them.", "check_against_measurements": "We found no measured energy of solution or charge level to check these against. Ten ions' bonds in silica, two silicate glasses and As₂Se₃ were a mean of 3.7% from those in X-ray absorption, and mostly too long, which missed our mark of 3%. The measured ions have compensating charges nearby, which these lack, and six are in a glass of another composition.", "known_errors": "Cells scatter by a median 0.14 eV, and in 10 trials another seed's first search moved the stablest energy by a mean of 0.15 eV (each about 6% of a typical one), and at worst by 0.65 eV. In cells four times as large, 9 energies at charge +1 moved by a mean of 0.02 eV (about 1%), 16 at +2 by 0.10 eV (2%), and 10 at higher charges by 0.25 eV (5%), and at worst by 0.53 eV. About a tenth of charged sites have a potential that is centred away from the guest, and can be further off. VASP's r²SCAN, at the same structures, differed from 21 energies of solution by a mean of 0.04 eV (1.5%). A search twice as hard found a site over 0.1 eV lower for 16 of 81 charges, and ended that much higher for 3. Real films have rarer and deeper sites, and other defects, than a few small cells do, and their density may differ.", "film_alone": {"atoms_in_a_cell": {"O": 72, "Ti": 36}, "density_g_per_cm3": 3.83, "r²SCAN_permittivity_at_Γ_as_a_median_of_three_cells": {"static": 33.0, "optical": 5.44}, "gap_at_Γ_eV": {"r²SCAN": 3.01, "r²SCAN+rVV10": 3.01, "PBEsol": 2.63, "HSE06": 4.2, "DD-PBE0": 4.3}}, "definitions": "An energy of solution is that of moving one atom from its own crystal (bcc Cs, relaxed in each semilocal method on a dense mesh), or from the vacuum, to the lowest site found in a cell. Any electrons go to or from the middle of that method's gap. A real contact sets another Fermi level, and each eV higher adds the charge × 1 eV, so a negative energy needn't mean that the metal dissolves. A charge is the whole cell's, and needn't be the guest's oxidation state. Its images are corrected by Kumagai and Oba's scheme. Charges from 0 to +1 were tried. A learned potential relaxed over 100 starts in a cell, in its voids and its bonds, and at each charge r²SCAN relaxed the lowest few and some others. The guest replaces no atom, so a slow reaction with the film could end lower. A charge has values only if r²SCAN leaves no loose electron, hole or spin in the film in at least half of the cells, though the film's own bonds may take up or give a pair of electrons. A level under 0 or over the gap lies in a band. Two of the film's atoms count as bonded up to 0.33 Å over their covalent radii's sum, unless both are Si, Ge, B or P and they share two or more N, O or C neighbours. A bond is listed as broken or made only if their distance also changes by over 0.5 Å, and a metal's contacts with metals, Si or Ge aren't listed.", "stablest_charge_at_mid-gap": {"r²SCAN": "+1", "r²SCAN+rVV10": "+1", "PBEsol": "+1", "HSE06": "+1", "DD-PBE0": "+1"}, "its_mean_energy_of_solution_eV": {"from_its_crystal": {"r²SCAN": -2.46, "r²SCAN+rVV10": -2.91, "PBEsol": -2.41}, "from_the_free_atom": {"r²SCAN": -3.14, "r²SCAN+rVV10": -3.68, "PBEsol": -3.19, "HSE06": -2.92, "DD-PBE0": -2.77}}, "references'_moments_μB": {"the_free_atom": 1.0}, "methods_agree_on": {"the_sign_from_its_crystal": true, "the_sign_from_the_free_atom": true}, "by_charge": {"+1": {"mean_from_its_crystal_eV": {"r²SCAN": -2.46, "r²SCAN+rVV10": -2.91, "PBEsol": -2.41}, "mean_from_the_free_atom_eV": {"r²SCAN": -3.14, "r²SCAN+rVV10": -3.68, "PBEsol": -3.19, "HSE06": -2.92, "DD-PBE0": -2.77}, "r²SCAN_lowest_sites": {"cell 1": {"from_its_crystal_eV": -2.46, "charge_correction_in_that_eV": 0.16, "film's_bonds_changed": {"broken": {"Ti–O": 2}, "made": {"Ti–O": 1}}, "neighbours_Å": "O 2.62, O 2.74, O 2.79, O 2.98, O 3.03, O 3.10, O 3.12, O 3.18, O 3.28, O 3.37", "guest's_Bader_charge_e": 0.87, "cell's_moment_μB": 0, "atoms_within_3.6_Å_of_the_guest_xyz": "O -0.79 -0.37 -2.47; O 0.62 -1.34 2.31; O 1.97 1.98 -0.10; O -2.02 -0.74 2.06; O -2.84 1.02 0.27; O 1.16 1.33 2.55; O -0.40 2.91 1.04; O 2.80 -0.09 -1.51; O 1.97 -2.62 0.19; O -1.51 2.54 -1.63; Ti -0.61 -2.11 -2.71; Ti -0.36 -0.38 3.48; Ti 2.24 -1.99 1.89; O -1.14 -3.16 1.17; O 3.15 -0.35 1.70"}, "cell 2": {"from_its_crystal_eV": -2.86, "charge_correction_in_that_eV": 0.17, "film's_bonds_changed": "none", "neighbours_Å": "O 2.81, O 2.82, O 2.84, O 2.87, O 2.89, O 3.04, O 3.14, O 3.28, O 3.35, O 3.54, O 3.69", "guest's_Bader_charge_e": 0.87, "cell's_moment_μB": 0, "atoms_within_3.6_Å_of_the_guest_xyz": "O -0.82 -0.34 -2.67; O -1.35 0.05 2.47; O 2.71 -0.41 -0.72; O 1.56 2.41 0.05; O -2.28 -1.68 -0.60; O 2.25 0.89 1.84; O -2.01 2.30 0.73; O 0.27 -2.66 -1.90; Ti 3.08 1.25 0.02; O 1.30 -1.38 2.76; Ti -1.53 -2.02 -2.21; O -1.47 2.44 -2.10; Ti -1.96 1.70 2.46"}, "cell 3": {"from_its_crystal_eV": -2.07, "charge_correction_in_that_eV": 0.12, "film's_bonds_changed": {"broken": {"Ti–O": 12}, "made": {"Ti–O": 14}}, "neighbours_Å": "O 2.71, O 2.83, O 2.84, O 2.87, O 2.98, O 3.02, O 3.03, O 3.28, O 3.41, O 3.53, O 3.63", "guest's_Bader_charge_e": 0.86, "cell's_moment_μB": 0, "atoms_within_3.6_Å_of_the_guest_xyz": "O -1.24 -2.30 -0.73; O 2.62 -0.65 0.85; O -2.43 -0.88 1.18; O -0.58 2.42 1.42; O -0.61 0.14 -2.91; O 1.33 0.83 2.58; O -1.91 2.10 -1.03; O 2.08 0.49 -2.48; Ti 2.70 1.27 1.49; O 3.09 1.40 -0.42; O -2.88 -0.32 -1.81; Ti -0.76 3.37 -0.12; O 0.91 3.22 -1.11"}}}}, "charges_with_no_value": {"0": "In r²SCAN an electron lies in the film, away from the guest, in most or all of the cells."}, "run_times": ["the guest's starting places, by geometry alone, 3 runs: 5 to 7 s each on 4 vCPUs (AMD EPYC 9755).", "relaxations with a learned potential, and not DFT, 12 runs (109 atoms): 8 to 40 s each on one shared H100.", "relaxations at each charge, in r²SCAN at the searches' cutoff, in our DFT code, 3 runs (109 atoms): 38 to 45 s each on one H100.", "single points in r²SCAN, then r²SCAN+rVV10, then PBEsol, with the search for lower states, in our DFT code, 6 runs (108 to 109 atoms): 77 to 185 s each on 8 vCPUs (AMD EPYC, AMD EPYC 9755).", "single points in HSE06, then DD-PBE0, with the search for lower states, in our DFT code, 3 runs (108 atoms): 14 to 15 s each on one H200.", "single points in HSE06, then DD-PBE0, with the search for lower states, in our DFT code, 3 runs (109 atoms): 16 s each on one H100.", "relaxations of the film with the guest taken out, in r²SCAN at the searches' cutoff, in our DFT code, 3 runs (108 atoms): 75 to 262 s each on 4 vCPUs (AMD EPYC 9755).", "relaxations at each charge, in r²SCAN at the searches' cutoff, in our DFT code: 2 s on 4 vCPUs (AMD EPYC 9755).", "single points in r²SCAN, with the search for lower states, in our DFT code (108 atoms): 93 s on 8 vCPUs (AMD EPYC 9755).", "the free atom in r²SCAN, in our DFT code (1 atoms): 30 s on 8 vCPUs (AMD EPYC).", "the free atom in r²SCAN+rVV10, in our DFT code (1 atoms): 37 s on 8 vCPUs (AMD EPYC).", "the free atom in PBEsol, in our DFT code (1 atoms): 22 s on 8 vCPUs (AMD EPYC).", "the free atom in HSE06, in our DFT code (1 atoms): 32 s on 8 vCPUs (AMD EPYC).", "the free atom in DD-PBE0, in our DFT code (1 atoms): 63 s on 8 vCPUs (AMD EPYC 9755).", "the guest's own crystal, relaxed in r²SCAN, in our DFT code (1 atoms): 26 s on 8 vCPUs (AMD EPYC).", "the guest's own crystal, relaxed in r²SCAN+rVV10, in our DFT code (1 atoms): 19 s on 8 vCPUs (AMD EPYC).", "the guest's own crystal, relaxed in PBEsol, in our DFT code (1 atoms): 12 s on 8 vCPUs (AMD EPYC)."]}